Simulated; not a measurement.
{"formula": "Na3PuCl8", "space_group": "P2", "property": "band gap", "method": {"name": "HSE06, without phonons or spin–orbit coupling", "program": "dft", "known_error": "We have no test on such magnets, and in our tests on four magnetic dioxides of actinides HSE06 missed the measured gap by 0.3 eV on average."}, "notes": ["Whether the gap is direct is judged in the zone of the magnetic cell, which is twice as large as the crystal's primitive cell and folds its bands.", "HSE06 with spin–orbit coupling isn't set up here for magnets.", "Spin–orbit coupling, which is left out, splits a partly filled f shell, and may change this gap markedly.", "The remaining notes are on the crystal's structure and ground state.", "A partly filled 5f shell has several states in r²SCAN, and a calculation can end in one that is up to 0.1 eV per atom above the lowest, with another gap and another ranking of the magnetic orders. An order of the 5f electrons can distort a crystal far more here than it really does: in our tests it strained a cubic one by 3.5%.", "r²SCAN puts the filled 5f levels of plutonium too high and the empty ones too low, so the real gap may be much wider than r²SCAN's, as it was by 1.5 to 2 eV in our tests of three dioxides.", "r²SCAN+rVV10 can choose the wrong magnetic order, or give one to a crystal that really has none."], "caution": "The crystal's structure or ground state is in some doubt; see the notes after the results.", "structure": {"cell": {"a": 6.683, "b": 8.27, "c": 6.815, "beta": 116.67}, "sites": [["Na", "1a", 0, 0, 0], ["Na", "1b", 0, 0.2474, 0.5], ["Na", "1c", 0.5, 0.7452, 0], ["Pu", "1a", 0, 0.4971, 0], ["Cl", "2e", 0.2269, 0.4996, 0.7735], ["Cl", "2e", 0.2372, 0.2644, 0.2582], ["Cl", "2e", 0.2523, 0.7322, 0.2392], ["Cl", "2e", 0.3046, 0.0295, 0.8195]], "relaxed_in": "r²SCAN+rVV10", "starting_structure": "a calculated one from the Alexandria database"}, "values": {"band_gap_eV": 2.44, "gap_type": "indirect, but nearly direct", "least_direct_gap_eV": 2.46, "band_gap_with_spin_orbit_eV": null}, "ground_state": {"method": "r²SCAN+rVV10", "program": "dft", "energy_above_hull_meV_per_atom": 97, "band_gap_eV": 0.94, "magnetic_order": "antiferromagnetic"}, "notes_on_the_results": {"notes": ["The remaining notes are on the crystal's structure and ground state.", "The crystal's relaxation began in space group C222 with 12 atoms in the primitive cell, and didn't keep that symmetry.", "The ground state's moments on plutonium are the spins alone, without the orbital moments that spin–orbit coupling brings. The real moments on plutonium, and their order, may be quite different, or they may vanish.", "A further run with spin–orbit coupling ended with markedly other moments than the ground state's, which may or may not be the coupling's doing."]}, "run_times": {"this_property": ["HSE06 single point with band energies, 2 runs (24 atoms, 12 k-points, bands at 4 k-points, spin-polarised): 7.3 to 13 min each on 32 vCPUs.", "PBEsol+U single point, 2 runs (24 atoms, 4 k-points, spin-polarised): 12 to 18 s each on 4 vCPUs (AMD EPYC).", "PBEsol+U search for the lowest filling of the orbitals (24 atoms, 4 k-points, spin-polarised, light settings): 39 s on 4 vCPUs (AMD EPYC).", "Together these used 11 vCPU-hours."]}}